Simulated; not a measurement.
{"material": "amorphous SiO₂/largely crystalline HfO₂ with an oxide layer of 75% Al and 25% W", "family": "dipole layers between amorphous silica and largely crystalline hafnia", "design": {"dopant": "W", "codopant": "Al", "share": 75}, "added_cations_1e14_per_cm2": {"Al": 5.44, "W": 1.81}, "method": "Learned potentials made this structure. NEP89 quenched the two films, and PET-MAD relaxed them, and then, with every mass set to 25 u, melted the middle of the stack at 5000 K, held it at 3200 K for 4.5 ps, cooled it to 1400 K in 9 ps and then to 100 K, and relaxed it. r²SCAN at 500 eV (PAW, Γ point, dipole correction) then relaxed it for up to 12 steps, towards 0.12 eV/Å. Atoms tagged 0 stayed where the potentials put them, and those tagged 2 moved as one body. The undoped stacks' and crystalline oxides' values were calculated beforehand in the DFT code, with the same PAW files. A threshold shift is the vacuum step of a blank, which is the same stack with a layer of HfO₂, less this stack's.", "check_against_measurements": "This method missed its check: for six elements, differences between mean shifts were 0.32 V off, where 0.25 was allowed and predicting no change gives 0.44. That supports a large change's direction, and not its size. The other quantities are unchecked. Measured with Al alone, in other stacks: +40 mV for each 10¹⁴/cm² (Suarez-Segovia et al., IEEE Electron Device Letters), and +0.12 V for 0.56 nm of its oxide (Zheng et al., IEEE Transactions on Electron Devices, 2022). No measured shift was compared for W.", "limits": "There is no silicon channel, gate metal or fixed charge, and the layer was put at the interface by hand. The potentials have no explicit long-range electrostatics. PET-MAD's energies favour large dipoles more than r²SCAN's do, so it probably exaggerates differences between layers. The slab's free faces can set its gap. The melt's height is fixed by an assumed volume for each oxide, which the added thickness mostly repeats.", "note": "This is one small glass. Its step scatters from glass to glass by 0.6 to 1.2 V, depending on the layer, so only the mean of many is a prediction. A state's shares are as the DFT code divides it among the atoms, and another division would give other shares.", "zero_of_the_shifts": "The blank only adds HfO₂ to HfO₂, which should shift nothing, yet its vacuum step lies 0.26 ± 0.05 V from that of the stack with no layer, for an unknown cause. So the zero of these shifts is unsure by about that much, and those from the blank were mostly more negative than the measured ones.", "threshold_shift_of_all_cells_V": {"mean": 0.065, "standard_error": 0.077, "cells": 125, "mean_from_the_stack_with_no_layer": 0.329}, "r2SCAN": {"vacuum_step_hafnia_less_silica_eV": -2.953, "slab_gap_eV": 3.053, "highest_filled_state_shares": {"Si": 0.04, "O": 0.96, "Hf": 0.0, "Al": 0.0, "W": 0.0}, "lowest_empty_state_shares": {"Si": 0.0, "O": 0.38, "Hf": 0.24, "Al": 0.0, "W": 0.38}, "threshold_shift_V": 1.413, "largest_force_left_eV_per_angstrom": 0.118, "dopants": {"Al": {"effective_coordination_number": 4.13, "oxygen_bond_angstrom": 1.783, "share_of_its_oxygens_on_Si": 0.57, "share_of_its_oxygens_on_Hf": 0.48}, "W": {"effective_coordination_number": 4.43, "oxygen_bond_angstrom": 1.821, "share_of_its_oxygens_on_Si": 0.0, "share_of_its_oxygens_on_Hf": 0.89}}, "Si_O_Si_bridges": 39, "oxygens_on_one_Si": 18, "O_O_bonds": 0}, "structure_from_the_learned_potentials": {"cell_angstrom": [10.5, 10.5, 30.0], "elements": "Si O Si O O O O Si Si Si O Si Si O O O O O Si O O O Si Si O O Si O O Si Si O Si O O O O O Si O O Si O O O O O Si Si O O O O Si Si O O O O O O Si Si O O O O Si O Si O O O Hf Hf O Hf Hf O Hf Hf O O O O O O O O O Hf Hf Hf O O O O O O O Hf Hf Hf Hf O O O O Hf O O O Hf O O Hf O O O O O Hf O O O O O Hf O O O O Hf O Hf Hf Hf Hf O O O O O Hf Al W O O O O O O Al O Al O O Al O O Al O O O Al O W", "tags": "11111001000011011001110101010110000100111000010100101100000111001011101122211121121121111122211112121112121211111212221211212212111211111211122111111111111111111111111", "positions_angstrom": [[6.488, 6.669, 10.129], [8.682, 3.909, 15.451], [1.823, 4.284, 11.015], [3.408, 2.616, 15.645], [7.052, 0.186, 10.076], [4.228, 0.771, 6.373], [3.615, 0.023, 8.728], [10.165, 6.074, 10.442], [8.544, 1.323, 6.489], [1.654, 8.799, 6.993], [7.317, 7.693, 6.47], [6.32, 3.353, 6.525], [7.944, 4.278, 11.103], [7.383, 3.081, 10.204], [10.498, 6.438, 8.914], [6.815, 5.443, 11.159], [9.199, 4.799, 10.286], [3.289, 8.769, 6.824], [4.272, 9.977, 7.343], [7.018, 7.947, 10.971], [4.73, 0.867, 17.118], [3.6, 7.953, 16.253], [1.027, 1.058, 6.204], [5.907, 2.934, 9.564], [3.034, 5.487, 8.39], [5.229, 1.881, 10.623], [7.544, 6.204, 7.113], [9.497, 7.297, 11.234], [8.376, 9.32, 8.353], [3.936, 10.029, 13.278], [2.191, 8.262, 17.082], [3.107, 3.1, 7.499], [0.102, 6.146, 7.335], [7.594, 2.522, 5.94], [7.888, 10.376, 6.073], [8.583, 9.282, 12.704], [9.104, 5.886, 6.806], [1.35, 9.315, 8.535], [4.505, 1.446, 15.615], [9.553, 0.299, 10.465], [0.87, 5.554, 11.36], [2.081, 4.222, 8.034], [1.308, 1.248, 7.81], [0.946, 4.78, 7.027], [2.177, 1.953, 5.426], [1.721, 3.07, 12.017], [8.712, 1.345, 8.134], [6.181, 0.738, 11.331], [7.343, 9.203, 7.073], [6.665, 4.953, 6.533], [4.418, 10.414, 14.933], [1.139, 9.95, 5.946], [5.199, 10.299, 12.255], [4.024, 5.459, 9.682], [8.544, 0.18, 9.257], [5.803, 9.532, 7.465], [6.145, 2.661, 8.004], [0.892, 7.412, 6.685], [7.179, 6.339, 8.692], [7.367, 1.282, 12.408], [1.486, 3.771, 9.481], [8.237, 7.87, 12.07], [2.012, 0.276, 8.921], [4.918, 3.121, 5.688], [3.269, 5.035, 11.035], [10.025, 1.533, 5.844], [1.785, 0.727, 10.4], [6.847, 6.304, 14.4], [5.09, 4.288, 9.467], [3.613, 2.255, 6.199], [4.891, 6.815, 9.873], [7.909, 6.834, 13.305], [2.009, 9.686, 22.725], [9.015, 8.014, 23.855], [0.276, 5.578, 22.247], [10.353, 5.847, 20.238], [8.965, 2.667, 21.772], [7.45, 2.807, 14.033], [9.025, 4.588, 22.752], [0.997, 0.62, 17.871], [10.405, 3.966, 19.106], [7.266, 6.769, 23.983], [0.167, 0.663, 16.016], [7.62, 0.952, 21.455], [5.513, 1.622, 23.429], [2.53, 9.9, 17.07], [5.659, 7.331, 14.572], [0.251, 4.841, 17.171], [0.051, 0.978, 12.849], [3.707, 1.189, 21.416], [3.756, 0.287, 23.262], [7.257, 0.286, 23.274], [5.513, 8.023, 23.848], [10.277, 6.112, 14.72], [3.984, 9.033, 20.594], [8.522, 9.307, 15.93], [2.141, 7.759, 18.617], [3.768, 9.209, 24.565], [6.252, 4.09, 17.023], [9.016, 1.618, 23.445], [9.03, 10.49, 20.2], [4.179, 0.49, 19.389], [9.374, 7.638, 16.092], [3.776, 5.581, 22.245], [5.525, 3.973, 19.51], [2.015, 1.622, 23.427], [3.468, 2.44, 18.964], [2.004, 7.115, 22.048], [7.116, 2.71, 18.589], [3.767, 3.646, 21.351], [7.603, 8.958, 20.026], [8.701, 1.423, 14.753], [2.048, 2.719, 21.692], [5.526, 4.595, 22.742], [3.703, 4.826, 17.461], [0.255, 0.284, 23.272], [5.506, 7.114, 22.043], [3.765, 6.767, 23.986], [3.481, 8.507, 13.441], [0.261, 9.204, 24.574], [7.269, 6.311, 20.253], [5.623, 7.868, 19.913], [7.255, 9.207, 24.574], [5.856, 1.52, 19.824], [2.025, 4.592, 22.744], [0.266, 6.763, 23.992], [7.283, 3.611, 21.311], [7.281, 5.579, 22.245], [0.228, 3.529, 21.238], [3.981, 5.983, 20.233], [8.427, 4.346, 18.578], [5.515, 9.687, 22.713], [4.608, 4.249, 15.629], [2.068, 10.492, 19.556], [7.16, 5.74, 17.754], [9.025, 7.381, 19.969], [5.528, 2.688, 21.596], [2.012, 8.018, 23.854], [7.648, 1.435, 17.269], [0.775, 2.459, 18.232], [0.058, 0.961, 21.396], [9.018, 7.111, 22.047], [9.009, 9.682, 22.728], [2.034, 8.613, 20.384], [9.017, 0.348, 12.124], [3.712, 4.287, 19.142], [10.405, 8.866, 20.366], [0.817, 7.979, 16.357], [2.78, 0.595, 13.053], [5.013, 9.341, 18.41], [8.878, 7.088, 17.963], [5.683, 2.274, 14.859], [4.361, 9.604, 16.757], [3.533, 5.587, 14.752], [1.636, 1.344, 11.969], [1.935, 4.35, 19.698], [8.936, 2.184, 19.702], [10.473, 1.504, 14.506], [0.69, 3.142, 14.681], [5.695, 6.883, 18.23], [3.935, 7.264, 14.574], [7.687, 6.38, 15.846], [9.673, 10.444, 18.271], [6.305, 4.747, 14.312], [8.82, 0.449, 16.417], [8.324, 3.804, 12.59], [10.33, 4.511, 15.472]]}, "structure_after_r2SCAN": {"cell_angstrom": [10.5, 10.5, 30.0], "elements": "Si O Si O O O O Si Si Si O Si Si O O O O O Si O O O Si Si O O Si O O Si Si O Si O O O O O Si O O Si O O O O O Si Si O O O O Si Si O O O O O O Si Si O O O O Si O Si O O O Hf Hf O Hf Hf O Hf Hf O O O O O O O O O Hf Hf Hf O O O O O O O Hf Hf Hf Hf O O O O Hf O O O Hf O O Hf O O O O O Hf O O O O O Hf O O O O Hf O Hf Hf Hf Hf O O O O O Hf Al W O O O O O O Al O Al O O Al O O Al O O O Al O W", "tags": "11111001000011011001110101010110000100111000010100101100000111001011101122211121121121111122211112121112121211111212221211212212111211111211122111111111111111111111111", "positions_angstrom": [[6.485, 6.713, 10.106], [8.745, 4.074, 15.409], [1.845, 4.333, 11.007], [3.433, 2.676, 15.542], [7.068, 0.223, 10.076], [4.228, 0.771, 6.373], [3.615, 0.023, 8.728], [10.193, 6.137, 10.446], [8.544, 1.323, 6.489], [1.654, 8.799, 6.993], [7.317, 7.693, 6.47], [6.32, 3.353, 6.525], [7.931, 4.365, 11.087], [7.388, 3.156, 10.196], [10.498, 6.438, 8.914], [6.78, 5.504, 11.175], [9.182, 4.904, 10.298], [3.289, 8.769, 6.824], [4.272, 9.977, 7.343], [7.066, 7.998, 10.907], [4.805, 0.966, 16.993], [3.619, 8.052, 16.104], [1.027, 1.058, 6.204], [5.916, 2.986, 9.548], [3.034, 5.487, 8.39], [5.254, 1.943, 10.625], [7.544, 6.204, 7.113], [9.584, 7.415, 11.2], [8.376, 9.32, 8.353], [3.966, 10.101, 13.192], [2.222, 8.413, 16.919], [3.107, 3.1, 7.499], [0.102, 6.146, 7.335], [7.594, 2.522, 5.94], [7.888, 10.376, 6.073], [8.598, 9.366, 12.674], [9.104, 5.886, 6.806], [1.35, 9.315, 8.535], [4.552, 1.527, 15.488], [9.578, 0.297, 10.441], [0.875, 5.583, 11.377], [2.081, 4.222, 8.034], [1.308, 1.248, 7.81], [0.946, 4.78, 7.027], [2.177, 1.953, 5.426], [1.78, 3.127, 12.023], [8.712, 1.345, 8.134], [6.222, 0.813, 11.317], [7.343, 9.203, 7.073], [6.665, 4.953, 6.533], [4.496, 10.479, 14.834], [1.139, 9.95, 5.946], [5.248, 10.357, 12.217], [4.034, 5.504, 9.663], [8.544, 0.18, 9.257], [5.803, 9.532, 7.465], [6.145, 2.661, 8.004], [0.892, 7.412, 6.685], [7.179, 6.339, 8.692], [7.413, 1.363, 12.389], [1.496, 3.792, 9.493], [8.292, 7.965, 11.988], [2.012, 0.276, 8.921], [4.918, 3.121, 5.688], [3.284, 5.093, 11.024], [10.025, 1.533, 5.844], [1.801, 0.742, 10.396], [6.872, 6.404, 14.264], [5.108, 4.341, 9.451], [3.613, 2.255, 6.199], [4.888, 6.87, 9.857], [7.975, 6.91, 13.211], [2.03, 9.843, 22.53], [9.036, 8.172, 23.66], [0.297, 5.735, 22.052], [10.408, 6.021, 20.05], [8.978, 2.824, 21.586], [7.511, 2.914, 13.998], [9.046, 4.746, 22.557], [1.097, 0.808, 17.698], [10.44, 4.132, 18.931], [7.287, 6.927, 23.788], [0.29, 0.751, 15.861], [7.636, 1.102, 21.267], [5.534, 1.779, 23.234], [2.625, 10.036, 16.944], [5.671, 7.422, 14.409], [0.318, 5.071, 17.061], [0.091, 1.065, 12.777], [3.742, 1.337, 21.223], [3.777, 0.444, 23.067], [7.278, 0.443, 23.079], [5.534, 8.18, 23.654], [10.332, 6.25, 14.577], [4.008, 9.174, 20.404], [8.561, 9.464, 15.821], [2.159, 7.918, 18.457], [3.789, 9.366, 24.37], [6.292, 4.207, 16.885], [9.037, 1.776, 23.25], [9.058, 10.655, 20.006], [4.233, 0.616, 19.19], [9.4, 7.792, 15.898], [3.797, 5.738, 22.05], [5.533, 4.1, 19.359], [2.036, 1.78, 23.232], [3.502, 2.559, 18.772], [2.025, 7.273, 21.853], [7.151, 2.85, 18.403], [3.797, 3.795, 21.185], [7.646, 9.109, 19.827], [8.81, 1.584, 14.701], [2.068, 2.882, 21.48], [5.547, 4.752, 22.547], [3.715, 4.936, 17.29], [0.276, 0.442, 23.077], [5.527, 7.272, 21.848], [3.786, 6.925, 23.791], [3.474, 8.593, 13.326], [0.282, 9.362, 24.379], [7.305, 6.46, 20.056], [5.644, 7.987, 19.708], [7.276, 9.364, 24.379], [5.889, 1.656, 19.637], [2.046, 4.75, 22.549], [0.287, 6.921, 23.797], [7.3, 3.767, 21.134], [7.302, 5.736, 22.05], [0.235, 3.689, 21.074], [3.994, 6.121, 20.044], [8.462, 4.487, 18.429], [5.536, 9.844, 22.518], [4.626, 4.33, 15.471], [2.098, 10.662, 19.406], [7.218, 5.878, 17.59], [9.063, 7.546, 19.774], [5.548, 2.833, 21.403], [2.033, 8.175, 23.659], [7.715, 1.561, 17.128], [0.786, 2.647, 18.013], [0.079, 1.12, 21.208], [9.04, 7.268, 21.852], [9.03, 9.839, 22.533], [2.052, 8.786, 20.211], [9.054, 0.421, 12.086], [3.742, 4.408, 18.972], [10.424, 9.031, 20.192], [0.829, 8.186, 16.206], [2.831, 0.696, 13.03], [5.093, 9.435, 18.24], [8.925, 7.238, 17.779], [5.706, 2.369, 14.726], [4.436, 9.682, 16.598], [3.555, 5.663, 14.604], [1.68, 1.411, 11.928], [1.976, 4.425, 19.594], [8.962, 2.333, 19.532], [10.567, 1.651, 14.399], [0.748, 3.283, 14.604], [5.722, 6.981, 18.04], [3.949, 7.341, 14.424], [7.704, 6.525, 15.704], [9.771, 10.629, 18.103], [6.341, 4.845, 14.216], [8.932, 0.584, 16.321], [8.363, 3.89, 12.566], [10.397, 4.67, 15.369]]}, "run_times": ["melt and quench of 2 cells with the learned potential PET-MAD, 64 runs (167 atoms): 2,477 to 5,431 s each on 4 vCPUs (AMD EPYC, Intel Xeon).", "r²SCAN relaxation, 128 runs (167 atoms): 90 to 1,024 s each on 16 vCPUs (AMD EPYC, Intel Xeon).", "HSE06 single point, 4 runs (167 atoms): 403 to 511 s each on 16 vCPUs (AMD EPYC)."]}